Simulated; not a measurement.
{"formula": "CdSnAs2", "space_group": "I-42d", "property": "point defect", "of": {"defect": "As vacancy"}, "method": {"name": "r²SCAN+rVV10 supercell at one k-point, searched from several starting structures in PBEsol, corrected for its size, and set against HSE06's band edges, with the energies of the states that are stable or nearly so from a larger supercell of 96 atoms", "program": "VASP 6.6.1, with our DFT code for the band edges and the permittivity, and pydefect 0.10.1 for the correction", "known_error": "Seven anion vacancies' levels were 0.6 eV from measured ones on average; formation energies were 0.5 eV off for Schottky and Frenkel pairs, nearly all in halides, and a like calculation of neutral oxygen vacancies was 0.8 eV off; those tests had no larger supercell and no host whose gap r²SCAN closes."}, "notes": ["The values leave out spin–orbit coupling."], "caution": "Some of these results are doubtful; see the notes after them.", "values": {"host_band_gap_eV": 0.27, "stable_charges": [0], "further_charges_may_be_stable": true, "transition_levels": [], "formation_energy_with_fermi_level_at_valence_band_top_eV": {"0": 1.6}, "formation_energy_with_fermi_level_in_mid_gap_eV": 1.6, "growth_for_these_energies": {"favours_the_defect": "most", "chemical_potentials_from_elements_at_0_K_eV": {"As": -0.35}, "in_equilibrium_with": ["elemental Sn", "solid Cd₃As₂ from the Materials Project"]}, "opposite_growth": {"chemical_potentials_from_elements_at_0_K_eV": {"As": 0.0}, "in_equilibrium_with": ["elemental As"], "adds_to_formation_energy_eV": 0.35}, "unpaired_electrons": {"0": 1}}, "structure": {"cell": {"a": 6.116, "c": 11.964}, "sites": [["Cd", "4a", 0, 0, 0], ["Sn", "4b", 0, 0, 0.5], ["As", "8d", 0.2541, 0.25, 0.125]], "relaxed_in": "r²SCAN+rVV10", "starting_structure": "a calculated one from the Materials Project"}, "ground_state": {"method": "r²SCAN+rVV10", "program": "our DFT code", "energy_above_hull_meV_per_atom": 0, "magnetic_order": "none"}, "notes_on_the_results": {"notes": ["Charges from +3 to −1 were calculated, in a supercell of 48 atoms whose images lie 11.4 Å apart. There, at one mean-value k-point, away from Γ, VASP relaxed 13 defect structures with PBEsol, and then, with r²SCAN+rVV10, the best at each charge that the defect held. A relaxation stops, often at its first step in the second functional, once it is predicted to gain under 4 meV more in the first or 8 meV in the second, and that gain is counted. One that runs out of steps may have up to 50 meV left. The size correction (after Kumagai and Oba) uses a static permittivity of 15.5 to 17.0 by axis, from our DFT code's perturbation theory with r²SCAN. That functional gives this crystal next to no gap, so the permittivity is a rough one, from a coarse k-mesh that avoids the points of high symmetry.", "Aligned by the mean electrostatic potential, HSE06's valence-band top lies 0.14 eV below r²SCAN+rVV10's, and its conduction-band bottom 0.11 eV above r²SCAN+rVV10's, whose gap is 0.02 eV with the supercell's settings. Since its bands meet or nearly do, r²SCAN+rVV10's edges needn't be the same states as HSE06's, so whatever rests on them is rough. Unless it is said below, a deep level stays put while those edges move, so its depth changes by that edge's shift.", "With r²SCAN+rVV10, VASP also relaxed the states that are stable or nearly so in a larger supercell, of 96 atoms whose images lie 14.3 Å apart, and corrected them likewise. That changed their energies by +0.10 eV at +1, +0.06 eV at 0 and +0.02 eV at −1. The results include those changes, while the structures and any other state's energy are the first cell's. Counting from the valence-band top, the first cell alone gave no level in the gap.", "The defect is neutral at every Fermi level, with no level in the gap. At a charge of 0 the hole has a wide orbital made of the band's own states, so that hole's energy is counted from the valence-band top, and moves with it from r²SCAN to HSE06.", "At a charge of 0, with one unpaired electron and 58% of the atoms' spin on two Sn and two As, its 2 nearest Sn (at first 2.61 Å away) move about 0.45 Å inwards, and its 2 nearest Cd (at first 2.64 Å away) move about 0.4 Å outwards.", "These further numbers aren't settled. A state at a charge of +1 isn't counted, since a carrier is too loosely held for this method to be trusted on its energy. If it is counted, then by r²SCAN+rVV10's own states, at +1, 0 and −1, (+1/0) lies 0.05 eV above the valence-band top. A carrier in a wide orbital is counted from its band edge there, and moves with it from r²SCAN to HSE06. The energy of so spread a hole depends on the cell. At its one k-point, the perfect crystal's highest filled level lies 0.25 eV below the valence-band top.", "With the Fermi level at the valence-band top, the formation energy is 1.88 eV at a charge of −1. By these runs that charge is never stable, and in a larger cell the defect may not keep it.", "In our runs such a defect very seldom keeps an odd electron at every Fermi level, so another stable charge and its level may well have been missed.", "The remaining notes are on the crystal's structure and ground state.", "The ground state's bands, in r²SCAN+rVV10, touch or overlap only slightly, and that functional can close a real gap."]}, "run_times": {"this_property": ["Our DFT code, r²SCAN single point, 2 runs (8 atoms): 5 s (75 k-points) and 12 s (432 k-points) on 4 vCPUs (AMD EPYC).", "Our DFT code, r²SCAN single point with band energies, 2 runs (8 atoms, 200 k-points): 11 s (bands at 112 k-points) and 23 s (bands at 301 k-points) on 16 vCPUs (Intel Xeon).", "Our DFT code, r²SCAN single point with band energies, 3 runs (8 atoms): from 7 s (75 k-points, bands at 4 k-points) to 15 s (200 k-points, bands at 15 k-points) on 4 vCPUs (AMD EPYC), summing to 31 s.", "Our DFT code, HSE06 single point (8 atoms, 75 k-points): 20 s on 16 vCPUs (AMD EPYC).", "Our DFT code, HSE06 single point with band energies, 3 runs (8 atoms, 75 k-points, bands at 3 k-points): 41 to 86 s each on 16 vCPUs, summing to 3.5 min.", "Our DFT code, r²SCAN DFPT permittivity and Born charges with their ground state (8 atoms, 32 k-points): 4.8 min on 4 vCPUs (AMD EPYC).", "Our DFT code, r²SCAN DFPT Γ-point phonons with their ground state (8 atoms, 32 k-points): 13 min on 4 vCPUs (AMD EPYC).", "pydefect, finite-size charge corrections, 14 runs: 1 to 3 s each on 4 vCPUs, summing to 18 s.", "Its runs, timed or not, include those on the perfect crystal, and any on an element, but not those behind its hull of competing phases."]}}